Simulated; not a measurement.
{"formula": "Y2CoIrSi4", "space_group": "Amm2", "property": "Bader charges", "method": {"name": "r²SCAN, with Bader's analysis of the density", "program": "our DFT code", "known_error": "In our tests on over 100 crystals, our DFT code's and VASP's mean charges of an element differed by 0.01 e in the median, and by about 0.3 e at most, in perchlorates, where our DFT code's match a calculation with all the electrons."}, "notes": ["Sites are numbered by element in the order of the structure's list, and are given only where an element's atoms differ by 0.05 e or more.", "A Bader charge is not an oxidation state: in a salt it's usually smaller, and in an alloy it also counts how the atoms share the space.", "Our own script averages the atoms' charges, and gives any maximum of the density on a bond between two like atoms of a non-metal or metalloid to those atoms.", "Electrons between the atoms, as in an electride, count as an atom's unless the density has a maximum there.", "The values leave out spin–orbit coupling.", "The remaining notes are on the crystal's structure and ground state.", "r²SCAN puts the magnetic metals Cr, Fe and Co too low in energy beside many of their compounds, so one that has been made can seem unstable, most of all where that element is among its competing phases."], "structure": {"cell": {"a": 4.034, "b": 4.074, "c": 16.513}, "sites": [["Y", "2a", 0, 0, 0], ["Y", "2b", 0.5, 0, 0.212], ["Co", "2a", 0, 0, 0.7822], ["Ir", "2b", 0.5, 0, 0.4269], ["Si", "2a", 0, 0, 0.3473], ["Si", "2a", 0, 0, 0.6491], ["Si", "2b", 0.5, 0, 0.5683], ["Si", "2b", 0.5, 0, 0.8475]], "relaxed_in": "r²SCAN", "starting_structure": "a calculated one from the Open Quantum Materials Database"}, "values": {"mean_charges_e": {"Y": 1.73, "Co": -1.06, "Ir": -2.49, "Si": 0.02}, "charges_of_unlike_sites_e": {"Y1": 1.76, "Y2": 1.7, "Si1": 0.62, "Si2": -0.68, "Si3": -0.45, "Si4": 0.6}, "mean_basin_volumes_Å3": {"Y": 14.8, "Co": 15.2, "Ir": 25.3, "Si": 16.4}}, "ground_state": {"method": "r²SCAN", "program": "our DFT code", "energy_above_hull_meV_per_atom": 22, "magnetic_order": "none"}, "run_times": {"this_property": ["Our DFT code, r²SCAN single point with Bader charges (8 atoms, 630 k-points): 55 s on 4 vCPUs (AMD EPYC)."]}}